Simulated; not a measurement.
{"formula": "Sr3Ru2O9", "space_group": "P-1", "property": "surface energy and band edges", "of": {"face": "(0 0 1)", "terminations": ["O (out of SrO3), with O at 1.28 Å, O at 1.40 Å, Sr (out of SrO) at 1.52 Å and Ru at 1.64 Å beneath it as cut", "O (out of SrO), with SrO2 (out of SrO3) at 1.48 Å and Ru at 1.72 Å beneath it as cut"]}, "method": {"name": "r²SCAN on a slab", "program": "dft"}, "notes": ["The cut isn't flat, but goes round some atoms.", "The cut breaks 25.0 Sr–O (2.50 to 3.08 Å) bonds per nm², besides 3.6 Sr–O (3.17 to 3.22 Å) contacts, for the two new faces together.", "The slab's two sides differ, so its energy and stress are their means, and any pair of numbers is in the order of the terminations.", "The slab is bare and stoichiometric. A learned potential (PET-OMat) chose its cut and starting positions, from which r²SCAN relaxed it, with its middle held.", "The remaining notes are on the crystal's structure and ground state.", "r²SCAN can choose the wrong magnetic order, or give one to a crystal that really has none."], "caution": "Some of these results are doubtful; see the notes after them.", "values": {"mean_surface_energy_J_per_m2": null, "ionisation_energy_eV": null, "electron_affinity_eV": null}, "structure": {"cell": {"a": 6.968, "b": 8.129, "c": 14.151, "alpha": 80.18, "beta": 85.46, "gamma": 81.07}, "sites": [["Sr", "2i", 0.0987, 0.2679, 0.1967], ["Sr", "2i", 0.1106, 0.2461, 0.6912], ["Sr", "2i", 0.2526, 0.0171, 0.4409], ["Sr", "2i", 0.2593, 0.0337, 0.9435], ["Sr", "2i", 0.3869, 0.5115, 0.3785], ["Sr", "2i", 0.394, 0.5069, 0.8783], ["Ru", "2i", 0.1404, 0.6523, 0.5819], ["Ru", "2i", 0.1435, 0.658, 0.077], ["Ru", "2i", 0.3447, 0.8404, 0.1852], ["Ru", "2i", 0.3467, 0.8442, 0.6829], ["O", "2i", 0.0293, 0.7489, 0.4734], ["O", "2i", 0.039, 0.7675, 0.968], ["O", "2i", 0.0398, 0.4493, 0.3418], ["O", "2i", 0.0623, 0.8574, 0.1417], ["O", "2i", 0.0635, 0.8711, 0.6399], ["O", "2i", 0.0693, 0.4395, 0.8701], ["O", "2i", 0.2629, 0.8475, 0.3087], ["O", "2i", 0.2678, 0.883, 0.8003], ["O", "2i", 0.2752, 0.4487, 0.5518], ["O", "2i", 0.2829, 0.4582, 0.0574], ["O", "2i", 0.2902, 0.6059, 0.2041], ["O", "2i", 0.2978, 0.6114, 0.7087], ["O", "2i", 0.3571, 0.0477, 0.1194], ["O", "2i", 0.3768, 0.0406, 0.6058], ["O", "2i", 0.3807, 0.751, 0.5502], ["O", "2i", 0.3879, 0.223, 0.3004], ["O", "2i", 0.3933, 0.7693, 0.0487], ["O", "2i", 0.3954, 0.2254, 0.7927]], "relaxed_in": "r²SCAN", "starting_structure": "a calculated one from the Alexandria database", "slab": {"atoms": 112, "thickness_A": 27.8, "surface_cell": {"a": 6.97, "b": 8.13, "gamma": 98.9}}}, "ground_state": {"method": "r²SCAN", "program": "dft", "energy_above_hull_meV_per_atom": 19, "magnetic_order": "ferrimagnetic"}, "notes_on_the_results": {"notes": ["More than 3.5 Å below the face, neighbouring atoms move 0.7 Å against each other as the slab relaxes, so it may no longer be a piece of this crystal. So its figures are unreliable, and none is given as a value.", "The remaining notes are on the crystal's structure and ground state.", "The crystal's relaxation began in space group R-3c with 28 atoms in the primitive cell, and didn't keep that symmetry.", "Its opposed Ru moments are equal, as in an antiferromagnet, and it counts as ferrimagnetic only because no symmetry relates their sites.", "Against the structure on which the magnetic orders were first compared, the lowest one's relaxation strains the crystal by up to 9.2% and shifts atoms by up to 0.59 Å.", "Without a U, the gap in r²SCAN of a compound with moments on an open d shell can be several times too narrow.", "The ground state leaves out spin–orbit coupling, which is strong on Ru, and can change or remove the moments, and with them the order and any gap."], "on_the_method": {"known_error": "None applies, since it gives no value."}}, "run_times": {"this_property": ["The learned potential PET-OMat, first guess at the structure, which DFT may not use (56 atoms): 29 s on 4 vCPUs (AMD EPYC).", "The learned potential PET-OMat, screening and relaxations of candidate slabs, 5 runs: from 9 s (at most 96 atoms) to 21 min (at most 200 atoms, 14 faces) on 16 vCPUs (AMD EPYC), summing to 30 min.", "r²SCAN relaxation in a fixed cell, 10 runs (spin-polarised, cell with vacuum): from 3.2 min (56 atoms, 12 k-points, 8 steps) to 26 min (168 atoms, 8 k-points, 10 steps) on 16 vCPUs (Intel Xeon), summing to 2.4 h.", "r²SCAN relaxation in a fixed cell (112 atoms, 30 k-points, spin-polarised, cell with vacuum, 10 steps): 20 min on 32 vCPUs (Intel Xeon).", "r²SCAN single point, 18 runs (spin-polarised): from 53 s (56 atoms, 36 k-points) to 29 min (168 atoms, 10 k-points, cell with vacuum) on 16 vCPUs, summing to 2.9 h.", "r²SCAN single point, 3 runs (spin-polarised, cell with vacuum): from 11 min (112 atoms, 56 k-points) to 29 min (168 atoms, 32 k-points) on 32 vCPUs (Intel Xeon), summing to 54 min.", "r²SCAN single point with band energies, 5 runs (spin-polarised): from 22 s (56 atoms, 12 k-points, bands at 1 k-point) to 25 min (168 atoms, 10 k-points, bands at 17 k-points, cell with vacuum) on 16 vCPUs (Intel Xeon), summing to 68 min.", "r²SCAN single point with band energies (112 atoms, 56 k-points, bands at 20 k-points, spin-polarised, cell with vacuum): 15 min on 32 vCPUs (Intel Xeon).", "HSE06 single point with band energies (56 atoms, 12 k-points, bands at 3 k-points, spin-polarised): 3.0 min on 32 vCPUs (AMD EPYC).", "HSE06 single point (112 atoms, 6 k-points, spin-polarised, cell with vacuum): 25 min on 32 vCPUs (Intel Xeon).", "Together these used 174 vCPU-hours.", "These runs were for 5 cuts of its faces together."]}}